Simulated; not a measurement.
{"formula": "Zr3Ga2", "space_group": "P4/mbm", "property": "optical response and colour of a metal", "method": {"name": "r²SCAN", "program": "dft", "known_error": "In our tests on 21 metals, its reflectance near 633 nm missed the measured one by 4 percentage points in the median, but by 19 to 28 in copper, TiN and AuAl₂, and in an earlier test by 38 in VN."}, "notes": ["The spectrum is that of independent particles, without local fields or spin–orbit coupling. The free electrons' damping isn't calculated, but taken as 0.1 eV. The transitions between bands are smeared by 0.1 eV, and their lifetimes, which would smooth peaks and dips, are left out.", "A reflectance is a flat surface's at normal incidence, and the colour is that of its mirror reflection in daylight. They and ε are means over polarisations. The film is free-standing and has that mean ε, and the sunlight is AM1.5G. The sphere is far smaller than the wavelength, and a value for a range is a mean over photon energy. The dip is the lowest clear local minimum from 390 to 750 nm, and its place is only rough.", "These are the figures of the magnetic order that is given, and can change much with that order. The plasma energy and colour can be far off if the moments are false.", "The lowest plasmon is taken as the first energy at which ε₁ rises through zero with an ε₂ under 2, or under 5 if that zero is sharp. The strongest peak of energy loss can lie far higher. Over 8 eV ε₁ often grazes zero, so the plasmon can be many eV wide, and another zero could have counted. Its energy hasn't been tested against measurement.", "The remaining notes are on the crystal's structure and ground state.", "r²SCAN can give a metal moments that are too large, or that the real one lacks, and can choose the wrong order."], "values": {"unscreened_plasma_energy_of_free_electrons_eV": 2.3, "least_unscreened_plasma_energy_over_polarisations_eV": 2.08, "polarisation_of_plasmon_and_onset": "across c", "lowest_plasmon_eV": 16.07, "interband_onset_eV": null, "reflectance_percent": {"450 nm": 40, "550 nm": 42, "633 nm": 42, "650 nm": 43}, "permittivity_at_633_nm": {"ε1": 1.4, "ε2": 11}, "dip_in_reflectance": {"wavelength_nm": 480, "reflectance_percent": 39}, "interband_ε2": {"0.5 eV": 92, "0.75 eV": 64, "1 eV": 33, "1.25 eV": 24, "1.5 eV": 19, "2 eV": 11, "3 eV": 12, "5 eV": 9.7}, "colour_CIELAB": {"L*": 70, "a*": 0, "b*": 1, "C*": 1}, "sunlight_absorbed_by_an_opaque_piece_percent": 46, "daylight_through_a_10_nm_film_percent": 36, "width_of_hyperbolic_range_eV": 0.0, "absorption_of_a_small_sphere_in_water_um2_per_um3": {"400 to 700 nm": 17, "700 to 1350 nm": 7.2}, "mean_interband_ε2_from_800_to_2500_nm": 44}, "structure": {"cell": {"a": 7.326, "c": 3.725}, "sites": [["Zr", "2a", 0, 0, 0], ["Zr", "4h", 0.1768, 0.6768, 0.5], ["Ga", "4g", 0.3779, 0.8779, 0]], "relaxed_in": "r²SCAN", "starting_structure": "a measured one from the Crystallography Open Database"}, "ground_state": {"method": "r²SCAN", "program": "dft", "energy_above_hull_meV_per_atom": 0, "magnetic_order": "antiferromagnetic"}, "notes_on_the_results": {"notes": ["The free electrons' plasma energy is 2.30 eV (2.4 across c and 2.1 along c). The plasmon is given for light polarised across c, where the crystal conducts best. That polarisation's ε₁ first rises through zero at 0.43 eV, but with an ε₂ of 89 that is too damped to count as a plasmon. The lowest zero that is sharp, or has little loss, is the plasmon at 16.07 eV.", "Up to 8 eV, the mean ε₂ of the transitions between bands has a local peak of 11 at 6.0 eV. For light polarised across c, the ε₂ of the transitions between bands is already over 1 at 0.3 eV, the lowest energy that is looked at, so no onset is given. A clear window, in which it stays under 1 just above the plasmon, is looked for only where the plasmon lies under 5 eV.", "The absorption of a small sphere of it in water has no strong, clear peak between 0.5 and 5 eV, but rises to 49 μm² per μm³ by 5 eV. The sphere's plasmon needs ε₁ near −3.5 and a small ε₂.", "From 5.24 eV to 5.49 eV, ε₁ is negative for one polarisation and positive for another, and that is the widest of several such stretches. But to count as hyperbolic it has to be larger in size than ε₂ in both, and no such range is 0.05 eV wide. Within that stretch it comes nearest at 5.38 eV, where ε is 0.63 + 8.0i across c and −0.63 + 7.9i along c."]}, "run_times": {"this_property": ["r²SCAN single point with independent-particle optics (20 atoms, 250 k-points, 175 empty bands, spin-polarised): 64 min on 16 vCPUs (AMD EPYC)."]}}